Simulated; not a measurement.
{"formula": "Sn3PS4Cl3", "space_group": "R3", "property": "electric field gradients and quadrupole couplings", "method": {"name": "r²SCAN+rVV10", "program": "dft", "known_error": "In our tests on 74 crystals, 83 quadrupole couplings of various elements lay typically 10% from the measured ones, and within 25% four times in five, though small ones can be far off."}, "notes": ["The gradients are for atoms at rest. Vzz is the tensor's principal value of largest size. A coupling is the size of eQVzz/h, for the isotope's tabulated quadrupole moment Q (Stone, IAEA, INDC(NDS)-0833, 2021). A site's number counts its element's sites in the structure's order.", "Spin–orbit coupling is left out, which can move the gradients at and beside Sn. In our tests it moved some heavy elements' by next to nothing, and Bi's in Bi₂Se₃ by over half.", "The remaining notes are on the crystal's structure and ground state.", "The gap in r²SCAN+rVV10 is typically 20 to 30% too narrow, by our tests."], "caution": "The crystal's structure or ground state is in some doubt; see the notes after the results.", "values": {"sites": {"Sn": {"Vzz_1e21_V_per_m2": -14.0, "asymmetry": 0.52}, "P": {"Vzz_1e21_V_per_m2": 2.95, "asymmetry": 0.0}, "S1": {"Vzz_1e21_V_per_m2": 13.4, "asymmetry": 0.0, "isotope": "33S", "quadrupole_coupling_size_MHz": 22.4, "highest_NQR_line_MHz": 11.2}, "S2": {"Vzz_1e21_V_per_m2": 17.5, "asymmetry": 0.69, "isotope": "33S", "quadrupole_coupling_size_MHz": 29.4, "highest_NQR_line_MHz": 15.8}, "Cl": {"Vzz_1e21_V_per_m2": 13.3, "asymmetry": 0.28, "Vzz_axis": "towards a neighbouring Sn", "isotope": "35Cl", "quadrupole_coupling_size_MHz": 26.3, "highest_NQR_line_MHz": 13.3}}}, "structure": {"cell": {"a": 14.283, "c": 5.535}, "sites": [["Sn", "9b", 0.1066, 0.8863, 0], ["P", "3a", 0, 0, 0.4646], ["S", "3a", 0, 0, 0.0801], ["S", "9b", 0.0437, 0.155, 0.5438], ["Cl", "9b", 0.1502, 0.7509, 0.65]], "relaxed_in": "r²SCAN+rVV10", "starting_structure": "a calculated one, made by putting other elements into a structure from the Materials Project or the Crystallography Open Database and relaxing it with the learned potential PET-OMat"}, "ground_state": {"method": "r²SCAN+rVV10", "program": "dft", "energy_above_hull_meV_per_atom": 89, "magnetic_order": "none"}, "notes_on_the_results": {"notes": ["By Löwdin's projections, Cl's p orbital along the axis of Vzz holds 1.64 electrons, and the two across it 1.91 each on average. These counts move charge from anions to cations, so they compare only between sites with like neighbours, and to about 0.03 electron. In our tests such counts followed large changes of a gradient, but not always those of about 10%.", "The remaining notes are on the crystal's structure and ground state.", "The crystal's relaxation moved far from the starting structure."]}, "run_times": {"this_property": ["r²SCAN+rVV10 single point with electric field gradients (11 atoms, 128 k-points): 79 s on 4 vCPUs (Intel Xeon).", "r²SCAN+rVV10 single point (11 atoms, 128 k-points): 49 s on 4 vCPUs (Intel Xeon).", "Together these used 8.5 vCPU-minutes."]}}